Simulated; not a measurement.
{"formula": "Zn", "space_group": "P6_3/mmc", "property": "relaxed structure and formation energy", "method": {"name": "r²SCAN", "program": "dft", "known_error": "On elements in our tests, it missed measured volumes by 1.5% on average."}, "notes": ["The hull is built from a list of measured and predicted phases of these elements, in the same method. Most of those were relaxed by a learned potential and then loosely by DFT, which in a few left the potential's cell as it was.", "The states at the Fermi level are averaged over about 0.1 eV.", "The formation energy is relative to hcp Zn."], "caution": "Some of these results are doubtful; see the notes after them.", "structure": {"cell": {"a": 2.623, "c": 4.812}, "sites": [["Zn", "2c", "1/3", "2/3", 0.25]], "relaxed_in": "r²SCAN", "before_relaxation": {"source": "a measured one from the Crystallography Open Database", "space_group": "P6_3/mmc", "cell": {"a": 2.665, "c": 4.947}, "sites": [["Zn", "2c", "1/3", "2/3", 0.25]]}}, "values": {"formation_energy_eV_per_atom": 0.0, "energy_above_hull_meV_per_atom": 0, "cohesive_energy_eV_per_atom": 1.47, "band_gap_eV": 0.0, "states_at_fermi_level_per_eV_per_atom": 0.18, "unenhanced_sommerfeld_coefficient_mJ_per_K2_per_mol_of_atoms": 0.43, "density_g_per_cm3": 7.57, "volume_Å3_per_atom": 14.34, "magnetic_order": "none", "dimensions_of_bonding": 3, "is_polar": false, "nearest_neighbours_Å": {"Zn–Zn": 2.62}, "neighbours": {"Zn": "12 Zn (6 at 2.62 and 6 at 2.84 Å) [anticuboctahedron]"}}, "measured": ["Measured at an unlisted temperature: a = 2.665 Å and c = 4.947 Å (Wyckoff, Crystal Structures, volume 1, 1963; COD 9008522). The relaxed volume is 5.8% smaller.", "The measured positron lifetime in the perfect crystal is 149 ps, on an annealed single crystal (Brusa et al., Nuclear Instruments and Methods in Physics Research B, 2002).", "The measured bulk modulus is 63 GPa, at room temperature, by x-ray diffraction under pressure, on a polycrystal (Errandonea et al., arXiv:1806.09412, 2018).", "The measured slope of the bulk modulus with pressure is 5.6, at room temperature, by x-ray diffraction under pressure, on a polycrystal (Errandonea et al., arXiv:1806.09412, 2018).", "The measured isotropic shear modulus is 39.6 GPa, a Hill average, at room temperature, from the elastic constants, on a single crystal (assessed by Ledbetter, Journal of Physical and Chemical Reference Data, 1977).", "The measured isotropic Young's modulus is 99.6 GPa, a Hill average, at room temperature, from the elastic constants, on a single crystal (assessed by Ledbetter, Journal of Physical and Chemical Reference Data, 1977).", "The measured isotropic Poisson's ratio is 0.257, a Hill average, at room temperature, from the elastic constants, on a single crystal (assessed by Ledbetter, Journal of Physical and Chemical Reference Data, 1977).", "The measured hardness is 0.375 GPa, a Vickers hardness, under 0.98 N, by indentation, on a cast polycrystal (Li et al., Scientific Reports, 2015).", "The measured longitudinal speed of sound is 4.21 km/s, at room temperature, on rolled metal (quoted by Wikipedia).", "The measured transverse speed of sound is 2.44 km/s, at room temperature, on rolled metal (quoted by Wikipedia).", "The measured Debye temperature is 328 K, in the limit of 0 K, from the elastic constants, on a single crystal (assessed by Ledbetter, Journal of Physical and Chemical Reference Data, 1977).", "The measured melting point is 693 K (quoted by Chiotti and Hecht, “Thermodynamic Properties of the Calcium-Zinc System”).", "The measured heat capacity is 25.4 J/(K·mol of atoms), at 298 K, from a thermochemical table (quoted by the CRC Handbook of Chemistry and Physics, 2000).", "The measured standard entropy is 41.6 J/(K·mol of atoms), at 298 K (quoted by the CRC Handbook of Chemistry and Physics, 2000).", "The measured linear thermal expansion is 29.9 × 10⁻⁶/K, at 293 K, from expansions along both axes, on single crystals (assessed by Corruccini and Gniewek, NBS Monograph 29, 1961).", "The measured Grüneisen parameter is 2, at room temperature, from the thermal expansion, on a single crystal (Mccammon and White, Philosophical Magazine, 1965).", "The measured resistivity is 5.9 μΩ cm, at 293 K (quoted by Wikipedia).", "The measured resistivity is 5.59 μΩ cm, along c, at 273 K, on a single crystal (assessed by Hall and Germann, 1970).", "The measured resistivity is 5.39 μΩ cm, in the basal plane, at 273 K, on a single crystal (assessed by Hall and Germann, 1970).", "The measured superconducting critical temperature is 0.85 K (quoted by Shang and Liu, arXiv:2601.13292, 2026).", "The measured Sommerfeld coefficient is 0.64 mJ/K² per mole of formula units, from the heat capacity (quoted by Wikipedia).", "The measured work function is 4.4 eV, on the (0001) face, by photoemission, on a single crystal (Himpsel et al., Physical Review B, 1980).", "The measured quadrupole coupling of its Zn atoms is 12.34 MHz, for ⁶⁷Zn, at 4.2 K, by Mössbauer spectroscopy, on a polycrystal (quoted by Vianden, in a table of electric field gradients in metals).", "The measured elastic constants are C₁₁ = 163.7 GPa, C₁₃ = 53 GPa, C₃₃ = 63.5 GPa, C₄₄ = 38.8 GPa and C₆₆ = 63.6 GPa, at room temperature, by ultrasonic pulses, on a single crystal (quoted by Ledbetter, Journal of Physical and Chemical Reference Data, 1977).", "The measured elastic constant C₁₂ is 36.4 GPa, at room temperature, on a single crystal (quoted by Yousefpour and Bhattacharya, arXiv:2612.09144, 2026).", "Measured: Sommerfeld coefficient 0.66 mJ/(K²·mol of atoms) (hcp).", "Measured: cohesive energy 1.35 eV per atom (hcp, 0 K).", "Measured: cohesive energy 130.4 kJ/mol (atomisation enthalpy at 298 K, vapor pressure).", "Measured: cohesive energy 131 kJ/mol, or 1.36 eV per atom (heat of atomization).", "Measured: density 7.15 g/cm³ (293 K).", "Measured: density 7.14 g/cm³ (hcp, 293 K).", "Measured: density 7.133 g/cm³ (at STP).", "Measured: volume 15.21 Å³/atom (diffraction)."], "notes_on_the_results": {"notes": ["DFT reaches this structure both by itself and after a learned potential has taken the relaxation's first steps. No distortion of lower symmetry was looked for, except any that an order of spins or orbitals brings, so the crystal may be unstable against one.", "Its volume ends 6% smaller than in the measured structure from which it began, which is beyond the usual error.", "Another structure of this formula, one from the Materials Project in space group R-3m, lies 8 meV per atom above the crystal.", "The relaxed crystal is itself among the listed phases, one from the Materials Project, and the Materials Project or the COD lists a sample in its space group.", "No lower state came from starting with parallel spins."]}, "run_times": {"relaxation_and_ground_state": ["r²SCAN single point, 4 runs (2 atoms): from 1 s (2,304 k-points, light settings) to 4 s (2,304 k-points, spin-polarised, light settings) on 4 vCPUs (AMD EPYC), summing to 9 s.", "r²SCAN relaxation, 6 runs (2 atoms): from 3 s (1,568 k-points, 2 steps) to 25 s (3,610 k-points, 12 steps) on 4 vCPUs (AMD EPYC), summing to 69 s.", "r²SCAN single point with band energies (2 atoms, 1,800 k-points, bands at 540 k-points): 3 s on 4 vCPUs (AMD EPYC).", "Together these used 5.4 vCPU-minutes."]}}